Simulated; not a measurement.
{"formula": "La5NiZn2", "space_group": "Pbam", "property": "relaxed structure and formation energy", "method": {"name": "r²SCAN", "program": "dft", "known_error": "On alloys and other crystals with few anions or none in our tests, it missed measured formation enthalpies by 0.05 eV per atom and volumes by 1.5% on average. Its competing phases and elements may have used any of our builds. Put on one zero, their energies agreed within 0.13 meV per atom in nine of ten, but about one magnetic run in fifty ended in another state."}, "notes": ["The hull is built from a list of measured and predicted phases of these elements, in the same method. Most of those were relaxed by a learned potential and then loosely by DFT, which in a few left the potential's cell as it was.", "In our tests the cohesive energies of 22 transition metals missed by 0.4 eV per atom on average, and a compound carries its elements' errors in proportion.", "The states at the Fermi level are averaged over about 0.1 eV.", "A label such as La1 counts that element's sites, in the structure's order.", "The formation energy is relative to double hcp La, ferromagnetic fcc Ni and hcp Zn.", "Our list of phases has no other structure of this formula, so none was compared."], "structure": {"cell": {"a": 7.977, "b": 11.504, "c": 5.046}, "sites": [["La", "2a", 0, 0, 0], ["La", "4g", 0.1484, 0.3066, 0], ["La", "4h", 0.1691, 0.5975, 0.5], ["Ni", "2c", 0, 0.5, 0], ["Zn", "4h", 0.071, 0.8568, 0.5]], "relaxed_in": "r²SCAN", "before_relaxation": {"source": "a guess, made by putting other elements into a known structure and scaling its cell", "space_group": "Pbam", "cell": {"a": 8.237, "b": 11.571, "c": 4.911}, "sites": [["La", "2a", 0, 0, 0], ["La", "4g", 0.1377, 0.3046, 0], ["La", "4h", 0.1803, 0.581, 0.5], ["Ni", "2c", 0, 0.5, 0], ["Zn", "4h", 0.0709, 0.8426, 0.5]]}}, "values": {"formation_energy_eV_per_atom": -0.224, "energy_above_hull_meV_per_atom": 30, "cohesive_energy_eV_per_atom": 3.63, "band_gap_eV": 0.0, "states_at_fermi_level_per_eV_per_atom": 0.78, "unenhanced_sommerfeld_coefficient_mJ_per_K2_per_mol_of_atoms": 1.84, "density_g_per_cm3": 6.34, "volume_Å3_per_atom": 28.94, "magnetic_order": "none", "dimensions_of_bonding": 3, "is_polar": false, "nearest_neighbours_Å": {"La–Ni": 2.52, "La–Zn": 3.07}, "neighbours": {"La1": "4 Zn at 3.07 Å and 8 La (2 at 3.58, 2 at 3.72 and 4 at 3.82 Å)", "La2": "1 Ni at 2.52 Å, 4 Zn (2 at 3.42 and 2 at 3.60 Å) and 6 La at 3.58 to 3.78 Å", "La3": "2 Ni at 3.07 Å, 3 Zn (1 at 3.08, 1 at 3.25 and 1 at 3.46 Å) and 7 La at 3.51 to 3.82 Å", "Ni": "6 La (2 at 2.52 and 4 at 3.07 Å, the nearest two 180° apart)", "Zn": "9 La at 3.07 to 3.60 Å and 1 Zn at 3.48 Å"}, "lowest_mixture_of_other_formulas": [{"formula": "La7Ni3", "space_group": "P6_3mc", "share_of_atoms": 0.417, "formation_energy_eV_per_atom": -0.2, "structure_is_from": "the Materials Project"}, {"formula": "LaZn", "space_group": "Pm-3m", "share_of_atoms": 0.333, "formation_energy_eV_per_atom": -0.329, "structure_is_from": "the Materials Project"}, {"formula": "La2Zn", "space_group": "I4/mmm", "share_of_atoms": 0.25, "formation_energy_eV_per_atom": -0.242, "structure_is_by_analogy": true}], "energy_above_that_mixture_meV_per_atom": 30}, "notes_on_the_results": {"notes": ["DFT reaches this structure both by itself and after a learned potential has taken the relaxation's first steps. No distortion of lower symmetry was looked for, except any that an order of spins or orbitals brings, so the crystal may be unstable against one.", "No lower state came from starting with parallel spins."]}, "run_times": {"relaxation_and_ground_state": ["The learned potential PET-OMat, first guess at the structure, which DFT may not use (16 atoms): 10 s on 4 vCPUs (AMD EPYC).", "r²SCAN single point, 3 runs (16 atoms): from 45 s (108 k-points, light settings) to 88 s (24 k-points, spin-polarised) on 4 vCPUs (Intel Xeon), summing to 3.3 min.", "r²SCAN single point, 3 runs (16 atoms): from 16 s to 33 s (both of those: 108 k-points, spin-polarised, light settings) on 16 vCPUs, summing to 78 s.", "r²SCAN relaxation, 3 runs (16 atoms): from 9 s (96 k-points, 2 steps) to 61 s (108 k-points, 13 steps) on 16 vCPUs, summing to 93 s.", "r²SCAN single point with band energies (16 atoms, 108 k-points, bands at 108 k-points): 23 s on 16 vCPUs (AMD EPYC).", "Together these used 66 vCPU-minutes."]}}